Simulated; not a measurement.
{"series": "On amorphous ZrF₄, one Zr atom takes one Br after another", "what_changes": "their number", "about": "These values are gathered from the members' own records, and the series may have further members that aren't given here. A pair of members is compared in the methods that have both. The methods disagree on it if two put it in opposite orders, each by more than any stated margin, and it's otherwise too close to tell if one is within that margin. Signs are counted likewise. A percentage is null where the mean size is within the margin. Agreement between methods doesn't show that they're right.", "quantities": [{"quantity": "the energy to take up the last ligand from its acid, in eV", "methods_and_checks": ["A model of a step in thermal atomic layer etching. Materials and reagents are varied systematically, so this pair needn't be a known or workable etch. Each value is the energy of its equation's right side less the left, so a large positive one is a very unfavourable step. What isn't in square brackets is a gas. Each gas is the one written molecule, though some would condense or form dimers, as those of Al and Ga do strongly. Plane-wave PAW DFT, with no zero-point terms. Learned potentials proposed the structures, r²SCAN+rVV10 converged them, and any other method is a single point on those. RPBE has no dispersion term, so can put a state that dispersion binds, as it does a large adsorbed molecule, far too high. This sort missed our check against the temperatures at which chlorosilanes and TiCl₄ begin to etch fluoride powders, which tests only an order. Over 17 cases, the energy of an atom's whole removal from one flat face in r²SCAN+rVV10 put 28 of 38 like pairs (74%) in the measured order, where the mark was 75% and chance gives 50%. Those cases rest on seven slabs, and no other ligand or sort of surface was tested. With two or more ligands on the atom, one search alone can miss a far lower form. "], "members": [{"member": "1", "note": "[surface] + HBr → [Zr with 1 Br] + HF. Its own record lists a doubt.", "r²SCAN+rVV10": 0.24, "HSE06-D3(BJ)": 0.15, "rev-vdW-DF2": 0.28, "RPBE": 0.36, "ωB97M-V": 0.28}, {"member": "2", "note": "[Zr with 1 Br] + HBr → [Zr with 2 Br] + HF. Its own record lists a doubt.", "rev-vdW-DF2": 0.63, "RPBE": 0.74, "ωB97M-V": 0.68}, {"member": "3", "note": "[Zr with 2 Br] + HBr → [Zr with 3 Br] + HF. With 3 Br, the Zr atom has moved 2.6 Å from its site. By a learned potential, the surface with 3 Br on its Zr atom and 3 F fewer is metastable by about 0.3 eV. Its own record lists a doubt.", "r²SCAN+rVV10": 0.59, "HSE06-D3(BJ)": 0.42, "rev-vdW-DF2": 0.53, "RPBE": 0.47, "ωB97M-V": 0.66}, {"member": "4", "note": "[Zr with 3 Br] + HBr → [Zr with 4 Br] + HF. With 3 Br, the Zr atom has moved 2.6 Å from its site. With 4 Br, the Zr atom has moved 3.1 Å from its site, and is already partly removed. By a learned potential, the surface with 4 Br on its Zr atom and 4 F fewer is metastable by about 0.8 eV. Its own record lists a doubt.", "r²SCAN+rVV10": 0.68, "HSE06-D3(BJ)": 0.53, "RPBE": 0.85, "ωB97M-V": 0.7}]}, {"quantity": "the energy for the atom to leave with its ligands, in eV", "methods_and_checks": ["A model of a step in thermal atomic layer etching. Materials and reagents are varied systematically, so this pair needn't be a known or workable etch. Each value is the energy of its equation's right side less the left, so a large positive one is a very unfavourable step. What isn't in square brackets is a gas. Each gas is the one written molecule, though some would condense or form dimers, as those of Al and Ga do strongly. Plane-wave PAW DFT, with no zero-point terms. Learned potentials proposed the structures, r²SCAN+rVV10 converged them, and any other method is a single point on those. RPBE has no dispersion term, so can put a state that dispersion binds, as it does a large adsorbed molecule, far too high. This sort missed our check against the temperatures at which chlorosilanes and TiCl₄ begin to etch fluoride powders, which tests only an order. Over 17 cases, the energy of an atom's whole removal from one flat face in r²SCAN+rVV10 put 28 of 38 like pairs (74%) in the measured order, where the mark was 75% and chance gives 50%. Those cases rest on seven slabs, and no other ligand or sort of surface was tested. With two or more ligands on the atom, one search alone can miss a far lower form. "], "members": [{"member": "1", "note": "[Zr with 1 Br] → [vacancy] + ZrF₃Br. Its own record lists a doubt.", "r²SCAN+rVV10": 2.91, "HSE06-D3(BJ)": 2.71, "rev-vdW-DF2": 2.35, "ωB97M-V": 2.9}, {"member": "2", "note": "[Zr with 2 Br] → [vacancy] + ZrF₂Br₂. Its own record lists a doubt.", "r²SCAN+rVV10": 2.42, "HSE06-D3(BJ)": 2.39, "rev-vdW-DF2": 1.94, "ωB97M-V": 2.44}, {"member": "3", "note": "[Zr with 3 Br] → [vacancy] + ZrFBr₃. With 3 Br, the Zr atom has moved 2.6 Å from its site. By a learned potential, the surface with 3 Br on its Zr atom and 3 F fewer is metastable by about 0.3 eV. Its own record lists a doubt.", "r²SCAN+rVV10": 2.0, "HSE06-D3(BJ)": 2.06, "rev-vdW-DF2": 1.62, "ωB97M-V": 1.99}, {"member": "4", "note": "[Zr with 4 Br] → [vacancy] + ZrBr₄. With 4 Br, the Zr atom has moved 3.1 Å from its site, and is already partly removed. By a learned potential, the surface with 4 Br on its Zr atom and 4 F fewer is metastable by about 0.8 eV. Its own record lists a doubt.", "r²SCAN+rVV10": 1.49, "HSE06-D3(BJ)": 1.6, "rev-vdW-DF2": 1.13, "ωB97M-V": 1.49}]}, {"quantity": "the energy of the whole removal from this site, in eV", "methods_and_checks": ["A model of a step in thermal atomic layer etching. Materials and reagents are varied systematically, so this pair needn't be a known or workable etch. Each value is the energy of its equation's right side less the left, so a large positive one is a very unfavourable step. What isn't in square brackets is a gas. Each gas is the one written molecule, though some would condense or form dimers, as those of Al and Ga do strongly. Plane-wave PAW DFT, with no zero-point terms. Learned potentials proposed the structures, r²SCAN+rVV10 converged them, and any other method is a single point on those. RPBE has no dispersion term, so can put a state that dispersion binds, as it does a large adsorbed molecule, far too high. This sort missed our check against the temperatures at which chlorosilanes and TiCl₄ begin to etch fluoride powders, which tests only an order. Over 17 cases, the energy of an atom's whole removal from one flat face in r²SCAN+rVV10 put 28 of 38 like pairs (74%) in the measured order, where the mark was 75% and chance gives 50%. Those cases rest on seven slabs, and no other ligand or sort of surface was tested. With two or more ligands on the atom, one search alone can miss a far lower form. "], "members": [{"member": "1", "note": "[surface] + HBr → [vacancy] + ZrF₃Br + HF. Its own record lists a doubt.", "r²SCAN+rVV10": 3.15, "HSE06-D3(BJ)": 2.85, "rev-vdW-DF2": 2.62, "ωB97M-V": 3.19}, {"member": "2", "note": "[surface] + 2 HBr → [vacancy] + ZrF₂Br₂ + 2 HF. Its own record lists a doubt.", "r²SCAN+rVV10": 3.33, "HSE06-D3(BJ)": 2.97, "rev-vdW-DF2": 2.84, "ωB97M-V": 3.4}, {"member": "3", "note": "[surface] + 3 HBr → [vacancy] + ZrFBr₃ + 3 HF. Its own record lists a doubt.", "r²SCAN+rVV10": 3.5, "HSE06-D3(BJ)": 3.07, "rev-vdW-DF2": 3.05, "ωB97M-V": 3.62}, {"member": "4", "note": "[surface] + 4 HBr → [vacancy] + ZrBr₄ + 4 HF. Its own record lists a doubt.", "r²SCAN+rVV10": 3.67, "HSE06-D3(BJ)": 3.14, "rev-vdW-DF2": 3.24, "ωB97M-V": 3.82}]}, {"quantity": "the energy to take up the last ligand from another reagent, in eV", "methods_and_checks": ["A model of a step in thermal atomic layer etching. Materials and reagents are varied systematically, so this pair needn't be a known or workable etch. Each value is the energy of its equation's right side less the left, so a large positive one is a very unfavourable step. What isn't in square brackets is a gas. Each gas is the one written molecule, though some would condense or form dimers, as those of Al and Ga do strongly. Plane-wave PAW DFT, with no zero-point terms. Learned potentials proposed the structures, r²SCAN+rVV10 converged them, and any other method is a single point on those. RPBE has no dispersion term, so can put a state that dispersion binds, as it does a large adsorbed molecule, far too high. This sort missed our check against the temperatures at which chlorosilanes and TiCl₄ begin to etch fluoride powders, which tests only an order. Over 17 cases, the energy of an atom's whole removal from one flat face in r²SCAN+rVV10 put 28 of 38 like pairs (74%) in the measured order, where the mark was 75% and chance gives 50%. Those cases rest on seven slabs, and no other ligand or sort of surface was tested. With two or more ligands on the atom, one search alone can miss a far lower form. "], "members": [{"member": "1", "note": "[surface] + SiBr₄ → [Zr with 1 Br] + SiFBr₃. Its own record lists a doubt.", "r²SCAN+rVV10": -0.31, "HSE06-D3(BJ)": -0.26, "rev-vdW-DF2": -0.21, "RPBE": -0.1, "ωB97M-V": -0.25}, {"member": "2", "note": "[Zr with 1 Br] + SiBr₄ → [Zr with 2 Br] + SiFBr₃. Its own record lists a doubt.", "r²SCAN+rVV10": 0.12, "HSE06-D3(BJ)": 0.03, "rev-vdW-DF2": 0.15, "RPBE": 0.28}, {"member": "3", "note": "[Zr with 2 Br] + SiBr₄ → [Zr with 3 Br] + SiFBr₃. With 3 Br, the Zr atom has moved 2.6 Å from its site. By a learned potential, the surface with 3 Br on its Zr atom and 3 F fewer is metastable by about 0.3 eV. Its own record lists a doubt.", "r²SCAN+rVV10": 0.04, "HSE06-D3(BJ)": 0.02, "rev-vdW-DF2": 0.05, "RPBE": 0.01, "ωB97M-V": 0.12}, {"member": "4", "note": "[Zr with 3 Br] + SiBr₄ → [Zr with 4 Br] + SiFBr₃. With 3 Br, the Zr atom has moved 2.6 Å from its site. With 4 Br, the Zr atom has moved 3.1 Å from its site, and is already partly removed. By a learned potential, the surface with 4 Br on its Zr atom and 4 F fewer is metastable by about 0.8 eV. Its own record lists a doubt.", "r²SCAN+rVV10": 0.13, "HSE06-D3(BJ)": 0.13, "rev-vdW-DF2": 0.19, "RPBE": 0.39, "ωB97M-V": 0.17}]}, {"quantity": "the energy of the whole removal from this site by that reagent, in eV", "methods_and_checks": ["A model of a step in thermal atomic layer etching. Materials and reagents are varied systematically, so this pair needn't be a known or workable etch. Each value is the energy of its equation's right side less the left, so a large positive one is a very unfavourable step. What isn't in square brackets is a gas. Each gas is the one written molecule, though some would condense or form dimers, as those of Al and Ga do strongly. Plane-wave PAW DFT, with no zero-point terms. Learned potentials proposed the structures, r²SCAN+rVV10 converged them, and any other method is a single point on those. RPBE has no dispersion term, so can put a state that dispersion binds, as it does a large adsorbed molecule, far too high. This sort missed our check against the temperatures at which chlorosilanes and TiCl₄ begin to etch fluoride powders, which tests only an order. Over 17 cases, the energy of an atom's whole removal from one flat face in r²SCAN+rVV10 put 28 of 38 like pairs (74%) in the measured order, where the mark was 75% and chance gives 50%. Those cases rest on seven slabs, and no other ligand or sort of surface was tested. With two or more ligands on the atom, one search alone can miss a far lower form. "], "members": [{"member": "1", "note": "[surface] + SiBr₄ → [vacancy] + ZrF₃Br + SiFBr₃. Its own record lists a doubt.", "r²SCAN+rVV10": 2.6, "HSE06-D3(BJ)": 2.45, "rev-vdW-DF2": 2.14, "ωB97M-V": 2.65}, {"member": "2", "note": "[surface] + 2 SiBr₄ → [vacancy] + ZrF₂Br₂ + 2 SiFBr₃. Its own record lists a doubt.", "r²SCAN+rVV10": 2.23, "HSE06-D3(BJ)": 2.16, "rev-vdW-DF2": 1.88, "ωB97M-V": 2.33}, {"member": "3", "note": "[surface] + 3 SiBr₄ → [vacancy] + ZrFBr₃ + 3 SiFBr₃. Its own record lists a doubt.", "r²SCAN+rVV10": 1.86, "HSE06-D3(BJ)": 1.85, "rev-vdW-DF2": 1.61, "ωB97M-V": 2.01}, {"member": "4", "note": "[surface] + 4 SiBr₄ → [vacancy] + ZrBr₄ + 4 SiFBr₃. Its own record lists a doubt.", "r²SCAN+rVV10": 1.47, "HSE06-D3(BJ)": 1.52, "rev-vdW-DF2": 1.32, "ωB97M-V": 1.68}]}]}